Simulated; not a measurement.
{"formula": "TbMnSi", "space_group": "Pnma", "property": "optical response and colour of a metal", "method": {"name": "r²SCAN", "program": "our DFT code", "known_error": "In our tests on 21 metals, its reflectance near 633 nm missed the measured one by 4 percentage points in the median, but by 19 to 28 in copper, TiN and AuAl₂, and in an earlier test by 38 in VN."}, "notes": ["The spectrum is that of independent particles, without local fields or spin–orbit coupling. The free electrons' damping isn't calculated, but taken as 0.1 eV. The transitions between bands are smeared by 0.1 eV, and their lifetimes, which would smooth peaks and dips, are left out.", "A reflectance is a flat surface's at normal incidence, and the colour is that of its mirror reflection in daylight. They and ε are means over polarisations. The film is free-standing and has that mean ε, and the sunlight is AM1.5G. The sphere is far smaller than the wavelength, and a value for a range is a mean over photon energy. The dip is the lowest clear local minimum from 390 to 750 nm, and its place is only rough.", "These are the figures of the magnetic order that is given, and can change much with that order. The plasma energy and colour can be far off if the moments are false. The 4f electrons of Tb are held in the core, so every transition from or to them is missing.", "The lowest plasmon is taken as the first energy at which ε₁ rises through zero with an ε₂ under 2, or under 5 if that zero is sharp. The strongest peak of energy loss can lie far higher. Over 8 eV ε₁ often grazes zero, so the plasmon can be many eV wide, and another zero could have counted. Its energy hasn't been tested against measurement.", "The remaining notes are on the crystal's structure and ground state.", "A real form can lie above another if it is made at high pressure or temperature. DFT can also misrank two forms, as r²SCAN puts rutile above anatase, and hcp Co above bcc.", "Tb is calculated as trivalent, with its 4f electrons held in the core, so their moment and levels are left out. Its PAW file is pslibrary's, regenerated with an added f projector that was set by agreement with VASP.", "r²SCAN can give a metal moments that are too large, or that the real one lacks, and can choose the wrong order.", "r²SCAN's large moments on Mn made several metals' volumes over 5% too large in our tests."], "caution": "The crystal's structure or ground state is in some doubt; see the notes after the results.", "values": {"unscreened_plasma_energy_of_free_electrons_eV": 1.84, "least_unscreened_plasma_energy_over_polarisations_eV": 1.53, "polarisation_of_plasmon_and_onset": "along c", "lowest_plasmon_eV": 15.73, "interband_onset_eV": null, "reflectance_percent": {"450 nm": 46, "550 nm": 46, "633 nm": 44, "650 nm": 45}, "permittivity_at_633_nm": {"ε1": 4.1, "ε2": 14}, "dip_in_reflectance": {"wavelength_nm": 610, "reflectance_percent": 43}, "interband_ε2": {"0.5 eV": 40, "0.75 eV": 26, "1 eV": 23, "1.25 eV": 25, "1.5 eV": 24, "2 eV": 14, "3 eV": 10, "5 eV": 9.0}, "colour_CIELAB": {"L*": 73, "a*": -3, "b*": -1, "C*": 4}, "sunlight_absorbed_by_an_opaque_piece_percent": 50, "daylight_through_a_10_nm_film_percent": 28, "width_of_hyperbolic_range_eV": 0.0, "absorption_of_a_small_sphere_in_water_um2_per_um3": {"400 to 700 nm": 16, "700 to 1350 nm": 5.5}, "mean_interband_ε2_from_800_to_2500_nm": 27}, "structure": {"cell": {"a": 7.005, "b": 4.141, "c": 7.955}, "sites": [["Tb", "4c", 0.0164, 0.25, 0.1846], ["Mn", "4c", 0.1457, 0.25, 0.5624], ["Si", "4c", 0.2805, 0.25, 0.8874]], "relaxed_in": "r²SCAN", "starting_structure": "a measured one from the Crystallography Open Database"}, "ground_state": {"method": "r²SCAN", "program": "our DFT code", "energy_above_hull_meV_per_atom": 12, "magnetic_order_without_4f_moments": "antiferromagnetic"}, "notes_on_the_results": {"notes": ["The free electrons' plasma energy is 1.84 eV (1.8 along a, 1.5 along b and 2.1 along c). The plasmon is given for light polarised along c, where the crystal conducts best. That polarisation's ε₁ first rises through zero at 0.74 eV, but with an ε₂ of 26 that is too damped to count as a plasmon. The lowest zero that is sharp, or has little loss, is the plasmon at 15.73 eV.", "For light polarised along c, the ε₂ of the transitions between bands is already over 1 at 0.3 eV, the lowest energy that is looked at, so no onset is given. A clear window, in which it stays under 1 just above the plasmon, is looked for only where the plasmon lies under 5 eV.", "At 633 nm, depending on the polarisation, it reflects 45% along a, 42% along b and 44% along c, a contrast of 3 points.", "The absorption of a small sphere of it in water has no strong, clear peak between 0.5 and 5 eV, but rises to 49 μm² per μm³ by 5 eV. The sphere's plasmon needs ε₁ near −3.5 and a small ε₂.", "From 2.46 eV to 2.94 eV, ε₁ is negative for one polarisation and positive for another, and that is the widest of several such stretches. But to count as hyperbolic it has to be larger in size than ε₂ in both, and no such range is 0.05 eV wide. Within that stretch it comes nearest at 2.58 eV, where ε is −4.6 + 16i along a, 4.0 + 14i along b and −1.1 + 16i along c.", "The remaining notes are on the crystal's structure and ground state.", "The crystal lies 12 meV per atom above another structure of this formula, a measured one (COD 1540847) in space group P4/nmm."]}, "run_times": {"this_property": ["Our DFT code, r²SCAN single point with independent-particle optics (12 atoms, 400 k-points, 200-point k-mesh for the optics, 169 bands, k·p interpolation between the k-points, spin-polarised): 1.8 min on 16 vCPUs (AMD EPYC)."]}}